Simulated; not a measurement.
{"formula": "C13H18N4O3", "space_group": "C2/c", "property": "refractive index and optical absorption", "method": {"name": "r²SCAN+rVV10 by independent particles, moved to HSE06's gap, without excitons, local fields, phonons or spin–orbit coupling", "program": "dft", "known_error": "In our tests on three crystals of molecules or rare-gas atoms the refractive index was 6 to 9% too high, partly because their relaxed cells are denser than the measured ones."}, "notes": ["Local fields, which are strong in a molecule or a molecular ion, would lower the index most along its bonds, and can halve the birefringence, though they hardly changed a carbonate's.", "The onsets rest on HSE06's gap, which is too narrow in such crystals, and leave out excitons, which lower a real edge and so take back much of that error, or reverse it. In our two tests, that gap lay 0.3 and 0.4 eV above the measured edge of absorption.", "The remaining notes are on the crystal's structure and ground state.", "In a crystal of molecules, the gap in r²SCAN+rVV10 was typically 35 to 45% narrower than by G₀W₀ in our tests."], "caution": "Some of these results are doubtful; see the notes after them.", "structure": {"cell": {"a": 16.218, "b": 6.914, "c": 11.76, "beta": 93.75}, "sites": [["C", "4e", 0, 0.0869, 0.25], ["C", "8f", 0.0859, 0.0686, 0.4298], ["C", "8f", 0.1589, 0.4166, 0.6306], ["C", "8f", 0.1761, 0.079, 0.4061], ["C", "8f", 0.2022, 0.1647, 0.3073], ["C", "8f", 0.2143, 0.333, 0.7113], ["C", "8f", 0.2363, 0.0012, 0.9813], ["H", "8f", 0.0372, 0.1658, 0.8329], ["H", "8f", 0.0413, 0.466, 0.3361], ["H", "8f", 0.0618, 0.2126, 0.4468], ["H", "8f", 0.079, 0.0179, 1.0063], ["H", "8f", 0.1018, 0.4407, 0.9311], ["H", "8f", 0.0929, 0.4175, 0.6416], ["H", "8f", 0.1571, 0.2288, 0.2462], ["H", "8f", 0.1914, 0.2688, 0.787], ["H", "8f", 0.2187, 0.0703, 0.0592], ["O", "4e", 0, 0.2683, 0.25], ["O", "8f", 0.0559, 0.4122, 0.874], ["N", "8f", 0.0356, 0.0177, 0.8371], ["N", "8f", 0.183, 0.5, 0.0358]], "relaxed_in": "r²SCAN+rVV10", "starting_structure": "a measured one from the Crystallography Open Database"}, "values": {"refractive_index_at_long_wavelengths": 1.69, "electronic_permittivity": 2.87, "refractive_index_at_589_nm": 1.72, "refractive_index_at_589_nm_by_polarisation": {"along b": 1.61, "at 15° from c": 1.74, "at 19° from a": 1.81}, "birefringence_at_long_wavelengths": 0.179, "birefringence_at_589_nm": 0.2, "abbe_number": 32, "onset_of_direct_absorption_at_1_per_μm_eV": 5.12, "onset_above_band_gap_eV": 0.7, "onset_of_direct_absorption_at_10_per_μm_eV": 5.39, "direct_absorption_at_589_nm_per_μm": 0, "efficiency_of_an_ideal_solar_cell_0.5_μm_thick_by_direct_absorption_percent": 0.0}, "ground_state": {"method": "r²SCAN+rVV10", "program": "dft", "energy_above_hull_meV_per_atom": 150, "magnetic_order": "none"}, "notes_on_the_results": {"notes": ["Every transition is moved up by 1.08 eV, which makes the least direct gap 4.43 eV, as in HSE06. That is also its band gap, to within 0.02 eV.", "The transition across r²SCAN+rVV10's least direct gap, at Γ, is forbidden or nearly so: its Kane energy 2|p|²/m is under 0.01 eV. The first transition at that point whose mean Kane energy is 1 eV or more lies 1.21 eV higher.", "Direct absorption that is under 1 per μm, but can still matter in a thick piece, begins at the least direct gap of 4.43 eV.", "Some polarisation reaches 1 per μm at 4.65 eV, but from 4.77 to 5.08 eV none does, and only at 5.21 eV do they all. The first polarisation lies along b and the last at 23° from c, 90° apart. In between, the strongest absorption falls back to 0.63 per μm, at 4.86 eV.", "Up to 11 eV, the mean ε₂, smoothed by 0.1 eV, has peaks of 4.4 at 6.7 eV and 2.5 at 7.3 eV.", "A weaker band lies below the main absorption, and the onset at 1 per μm may be either's.", "The remaining notes are on the crystal's structure and ground state.", "Its volume ends 8% smaller than in the measured structure from which it began. The calculation leaves out thermal and zero-point expansion."]}, "run_times": {"this_property": ["HSE06 single point with band energies (76 atoms, 9 k-points, bands at 5 k-points): 46 s on 16 vCPUs (Intel Xeon).", "r²SCAN+rVV10 single point with independent-particle optics (76 atoms, 30 k-points, 277 bands, k·p interpolation between the k-points): 61 s on 16 vCPUs (Intel Xeon).", "r²SCAN+rVV10 single point with independent-particle optics (76 atoms, 30 k-points, 1 k-point for the optics, 103 empty bands): 54 s on 16 vCPUs (Intel Xeon).", "Together these used 43 vCPU-minutes."]}}